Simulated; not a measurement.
{"formula": "ReGa4", "space_group": "Im-3m", "property": "plasma frequency and Fermi velocity", "method": {"name": "r²SCAN", "program": "The DFT code and BoltzTraP2 26.3.1", "known_error": "In our tests on 28 metals, its plasma frequencies missed the measured ones by 13% in the median and were mostly too high, most of all in the magnets Fe and FeSn, at 1.7 and 2.6 times the measured."}, "notes": ["BoltzTraP2 interpolated the bands from 84 irreducible k-points. The sums over the Fermi surface are at 300 K, without spin–orbit coupling. The plasma frequency is Drude's, unscreened. All electrons are taken to have one mean free path λ, which isn't calculated. Correlations that make electrons heavier are left out."], "structure": {"cell": {"a": 5.752}, "sites": [["Re", "2a", 0, 0, 0], ["Ga", "8c", 0.25, 0.25, 0.25]], "relaxed_in": "r²SCAN", "starting_structure": "a calculated one, made by putting other elements into a structure from the Materials Project or the Crystallography Open Database and relaxing it with the learned potential PET-OMat"}, "values": {"plasma_frequency_eV": 4.1, "rms_fermi_velocity_1e5_m_per_s": 5.87, "resistivity_times_mean_free_path_1e-16_ohm_m2": 18.2}, "ground_state": {"method": "r²SCAN", "program": "dft", "energy_above_hull_meV_per_atom": 0, "magnetic_order": "none"}, "notes_on_the_results": {"notes": ["On their own k-mesh, these sums have 0.36 states per eV and atom at the Fermi level."]}, "run_times": {"this_property": ["r²SCAN single point with band energies, 3 runs (5 atoms, 8×8×8 k-mesh): from 4 s (bands at 47 k-points) to 9 s (bands at 320 k-points) on 4 vCPUs (AMD EPYC), summing to 17 s.", "BoltzTraP2, band interpolation and Boltzmann transport, 2 runs (5 atoms, 3 bands): 9 s (47 irreducible k-points) and 10 s (84 irreducible k-points) on 4 vCPUs (AMD EPYC).", "Together these used 2.4 vCPU-minutes."]}}